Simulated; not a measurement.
{"formula": "MgCrP4O12", "space_group": "C2/c", "property": "effective masses", "method": {"name": "r²SCAN+U without spin–orbit coupling or phonons, as the bare bands' conductivity masses, averaged over each edge's carriers at 300 K", "program": "The DFT code and BoltzTraP2 26.3.1"}, "notes": ["A carrier's mass is the harmonic mean over directions.", "The distance to the next band is the least at one k-point, among the states within 0.1 eV of the edge.", "A density-of-states mass is that of one band with both spins which would hold as many carriers.", "The moments are held in their order, which a real crystal may have lost at 300 K. Another order, even of nearly the same energy, can halve or double a heavy mass.", "Values are capped at 50 mₑ. A heavier mass is only rough, and the interpolation's noise can make it far too light.", "These masses can depend strongly on the U, and with the same U two codes differed by a quarter in one of our tests. Real carriers in such a crystal may hop as small polarons, which are left out.", "Coordinates of k are in the reciprocal axes of the conventional cell.", "The remaining notes are on the crystal's structure and ground state.", "In our tests on oxides, the gap in r²SCAN with a U missed measured ones by 0.5 eV on average, and was about as often too wide as too narrow.", "r²SCAN+U can choose the wrong magnetic order, or give one to a crystal that really has none."], "caution": "Some of these results are doubtful; see the notes after them.", "structure": {"cell": {"a": 12.267, "b": 8.253, "c": 9.935, "beta": 119.89}, "sites": [["Mg", "4e", 0, 0.5523, 0.25], ["Cr", "4c", 0.25, 0.25, 0], ["P", "8f", 0.0083, 0.2385, 0.475], ["P", "8f", 0.1972, 0.0056, 0.6903], ["O", "8f", 0.0332, 0.3803, 0.4053], ["O", "8f", 0.0321, 0.2605, 0.9067], ["O", "8f", 0.0918, 0.1242, 0.1628], ["O", "8f", 0.1312, 0.1259, 0.5463], ["O", "8f", 0.2008, 0.424, 0.8283], ["O", "8f", 0.2364, 0.0858, 0.84]], "relaxed_in": "r²SCAN+U (U = 1 eV on Cr)", "starting_structure": "a calculated one from the Materials Project"}, "values": {"electron_mass_mₑ": 2.2, "electron_masses_by_direction_mₑ": {"along c": 1.3, "along b": 1.8, "normal to the bc plane": 45}, "electron_density_of_states_mass_mₑ": 2.2, "effective_density_of_conduction_states_at_300_K_per_cm3": 8.2e+19, "conduction_bottom_at": "Γ", "distance_to_the_next_conduction_band_of_its_spin_eV": 0.4, "distance_to_the_conduction_bottom_of_the_other_spin_eV": 1.27, "hole_mass_mₑ": 26, "hole_masses_by_direction_mₑ": {"along c": 17, "along b": 27, "normal to the bc plane": "over 50"}, "hole_density_of_states_mass_mₑ": 9.3, "effective_density_of_valence_states_at_300_K_per_cm3": 7.1e+20, "valence_top_at": "zone-boundary point k = (1, 0, 0)", "distance_to_the_next_valence_band_of_its_spin_eV": 0.0, "distance_to_the_valence_top_of_the_other_spin_eV": "over 3"}, "ground_state": {"method": "r²SCAN+U", "program": "dft", "energy_above_hull_meV_per_atom": 35, "magnetic_order": "ferromagnetic", "kind_of_order_is_decided_in_this_method": false}, "notes_on_the_results": {"notes": ["The valence band comes within 0.02 eV of its top at Γ too.", "Holes, whose edge lies at the zone-boundary point k = (1, 0, 0): 16.9 mₑ along c, 26.7 along b and 51 normal to the bc plane, with a harmonic mean of 25.8. Their band comes within 0.02 eV of that edge at Γ, where the gap counts as direct. Their density-of-states mass, that of one band with both spins which would hold as many carriers as all their valleys do, is 9.29 mₑ. At the edge's own wavevector, the next band of its spin lies 0.09 eV lower. Among the states within 0.1 eV of the edge, that vertical distance falls to zero. The other spin's edge lies about 3.51 eV lower.", "The gap of these bands, 1.75 eV, is well under HSE06's, 3.71, but HSE06 can overstate the gaps of such compounds, so either may be the nearer.", "The remaining notes are on the crystal's structure and ground state.", "The magnetic order is undecided, since the lowest states are too close to rank with confidence."], "on_the_method": {"known_error": "We have no test on magnets or on bands as narrow as its holes', whose masses depend strongly on the functional and the U, and whose real carriers often hop as small polarons."}}, "run_times": {"this_property": ["r²SCAN+U single point with band energies, 5 runs (36 atoms, 96 k-points, spin-polarised): from 48 s (bands at 44 k-points) to 2.9 min (bands at 320 k-points) on 16 vCPUs (AMD EPYC), summing to 11 min.", "BoltzTraP2, band interpolation and Boltzmann transport (36 atoms, 4 bands, 556 irreducible k-points): 5 s on 4 vCPUs (Intel Xeon).", "Together these used 3.0 vCPU-hours."]}}